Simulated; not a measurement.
{"formula": "Ba2Ni2Ir", "space_group": "R-3m", "property": "orbital make-up of the electronic states", "method": {"name": "r²SCAN+rVV10, with Löwdin's projections of the states", "program": "our DFT code", "known_error": "In our tests on 61 crystals, our DFT code and VASP agreed within 0.05 eV on a centre and 1 point on a share nine times in ten, but another choice of orbitals often changes a share by 10 to 60% of itself, and typically moves a centre by 0.1 eV, or by 0.3 for an early metal's d and 0.7 for a metal's p."}, "notes": ["Our DFT code projects the states on free atoms' orbitals, made orthogonal by Löwdin's method, and our own script averages over energy, so counts and shares are approximate.", "A shell's centre is the mean energy of the middle 80% of its filled states, over all its element's atoms, and its marks are the means around their 10% and 90% points. Its count includes its share of the bonds, so a formally empty shell has one too.", "Energies are from the Fermi level, and states are counted down to −12 eV, or −17 for Ba 5p. A shell may have gaps between its marks, so its centre is a mean and needn't be a level. Weight in a distant band can pull a mark far out, and the centre too.", "Densities of states are of both spins, and are converged to about 5%, except beside narrow peaks and in dips. Those at the Fermi level are averaged over about 0.1 eV, so beside a steep edge they take in its tail.", "The rest of the states lies in shells that aren't named, such as most elements' outer s, or in no orbital, as between the atoms. Most metals' empty p shells aren't projected on, so their neighbours' counts and shares take in part of that weight.", "The empty d shell of Ba is projected on for the shares, and not for the counts.", "The d shell of Ba is wide enough to take in part of the neighbours' states, so its weight at the Fermi level can be too high.", "These states are calculated without spin–orbit coupling, which would split Ba 5p and Ir 5d."], "structure": {"cell": {"a": 4.237, "c": 27.831}, "sites": [["Ba", "6c", 0, 0, 0.422], ["Ni", "6c", 0, 0, 0.3224], ["Ir", "3a", 0, 0, 0]], "relaxed_in": "r²SCAN+rVV10", "starting_structure": "a calculated one from the Alexandria database"}, "values": {"filled_shells": {"Ba 5p": {"electrons_per_atom": 6.0, "centre_eV": -14.1, "lower_mark_eV": -14.3, "upper_mark_eV": -13.9}, "Ni 3d": {"electrons_per_atom": 8.9, "centre_eV": -1.86, "lower_mark_eV": -3.7, "upper_mark_eV": -0.6}, "Ir 5d": {"electrons_per_atom": 8.3, "centre_eV": -2.73, "lower_mark_eV": -4.6, "upper_mark_eV": -0.5}}, "states_at_the_fermi_level_per_eV_per_atom": 0.53, "mean_states_per_eV_per_atom_in_ranges_from_the_fermi_level": {"−1.5 to 0 eV": 1.36, "−0.3 to 0 eV": 0.58, "0 to 0.3 eV": 0.62, "0 to 1.5 eV": 0.89}, "shares_at_the_fermi_level_percent": {"Ba 5d": 39, "Ni 3d": 25, "Ir 5d": 14, "the rest": 23}, "states_at_the_fermi_level_per_eV_per_atom_of_its_element": {"Ba 5d": 0.51, "Ni 3d": 0.32, "Ir 5d": 0.37}}, "ground_state": {"method": "r²SCAN+rVV10", "program": "our DFT code", "energy_above_hull_meV_per_atom": 4, "magnetic_order": "none"}, "notes_on_the_results": {"notes": ["Within 1.5 eV of the Fermi level the density of states, per eV and atom and averaged over about 0.1 eV, is highest (2.63) at −0.40 eV. It stays above half of that from −0.53 to −0.28 eV. Within 1.5 eV of the Fermi level it is lowest (0.53) at the Fermi level."]}, "run_times": {"this_property": ["Our DFT code, r²SCAN+rVV10 single point with density of states, 2 runs (5 atoms, 10×10×10 k-mesh, 18×18×18 k-mesh for the density of states): 26 to 28 s each on 16 vCPUs (AMD EPYC).", "Of these, the runs added for the analysis of the shells (methods run: r²SCAN+rVV10) used 6.9 vCPU-minutes.", "Of these, the runs added for the analysis of the Fermi level (methods run: r²SCAN+rVV10) used 7.5 vCPU-minutes.", "A calculation may also rest on runs that weren't added for it."]}}